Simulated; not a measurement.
{"formula": "TlGaS2", "space_group": "C2/c", "property": "spin–orbit splittings at the band edges", "method": {"name": "r²SCAN with spin–orbit coupling", "program": "dft", "known_error": "In our tests on 11 semiconductors with no atom heavier than tellurium, r²SCAN's split-off energies were typically 5% under the measured ones (in Carrier and Wei, arXiv:cond-mat/0403409), while its gaps are usually too narrow, and its spin splittings have had only one test against measurement (Sakano et al., arXiv:1205.3005)."}, "notes": ["The bands, and so the gap, were made self-consistent with spin–orbit coupling, with no atom moved.", "The crystal has an inversion, which with time reversal keeps every level twofold, so no band's spins are split.", "Coordinates of k are in the reciprocal axes of the conventional cell.", "The remaining notes are on the crystal's structure and ground state.", "The gap in r²SCAN+rVV10 is typically 20 to 30% too narrow, by our tests.", "With spin–orbit coupling a gap in r²SCAN+rVV10 is usually too narrow, so it needn't be nearer the real one than the gap without."], "caution": "The crystal's structure or ground state is in some doubt; see the notes after the results.", "values": {"r²SCAN_gap_without_the_coupling_eV": 1.95, "r²SCAN_gap_with_the_coupling_eV": 1.71, "valence_top_at": "Γ", "conduction_bottom_at": "near k = (0, 0.25, 0)", "valence_spin_splitting_meV": 0, "valence_spin_splitting_coefficient_α_eV_Å": 0, "conduction_spin_splitting_meV": 0, "conduction_spin_splitting_coefficient_α_eV_Å": 0}, "measured": ["Measured: band gap 2.46 eV (monoclinic layered, 300 K).", "Measured: band gap 2.45 eV (direct)."], "structure": {"cell": {"a": 10.28, "b": 10.277, "c": 15.132, "beta": 99.93}, "sites": [["Tl", "8f", 0.0369, 0.1885, 0.3901], ["Tl", "8f", 0.2157, 0.439, 0.1146], ["Ga", "8f", 0.102, 0.1883, 0.6631], ["Ga", "8f", 0.1456, 0.4357, 0.838], ["S", "4e", 0, 0.4313, 0.25], ["S", "4e", 0, 0.9453, 0.25], ["S", "8f", 0.0443, 0.3123, 0.9306], ["S", "8f", 0.2057, 0.0633, 0.5722], ["S", "8f", 0.2427, 0.1885, 0.2487]], "relaxed_in": "r²SCAN+rVV10", "starting_structure": "a calculated one from the Materials Project"}, "ground_state": {"method": "r²SCAN+rVV10", "program": "dft", "energy_above_hull_meV_per_atom": 0, "magnetic_order": "none"}, "notes_on_the_results": {"notes": ["Without the coupling, neither edge is a threefold level that lies clear of the other bands, so no split-off energy is given.", "The remaining notes are on the crystal's structure and ground state.", "Learned potentials relaxed some other structures of this formula and put them higher, and DFT didn't calculate them, so one may still be lower.", "The ground state's band edges weren't searched for again with spin–orbit coupling, so its gap with that may be too wide."]}, "run_times": {"this_property": ["r²SCAN single point (32 atoms, 16 k-points): 18 s on 4 vCPUs (AMD EPYC).", "r²SCAN single point (32 atoms, 48 k-points): 15 s on 16 vCPUs (AMD EPYC).", "r²SCAN single point with band energies, 3 runs (32 atoms, 16 k-points): from 15 s (bands at 19 k-points) to 27 s (bands at 52 k-points) on 16 vCPUs (AMD EPYC), summing to 59 s.", "r²SCAN+SOC single point with band energies (32 atoms, 16 k-points, with a search for the band edges over many further k-points): 33 s on 16 vCPUs (AMD EPYC).", "Together these used 30 vCPU-minutes."]}}